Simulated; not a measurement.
{"formula": "Rb2FeGeF6", "space_group": "Immm", "property": "relaxed structure and formation energy", "method": {"name": "r²SCAN+U (U = 2.5 eV on Fe)", "program": "dft", "known_error": "On oxides and halides with a U in our tests, it missed measured formation enthalpies by 0.03 eV per atom and volumes by 1% on average. Its competing phases and elements may have used any of our builds. Put on one zero, their energies agreed within 0.13 meV per atom in nine of ten, but about one magnetic run in fifty ended in another state."}, "notes": ["A learned potential took the relaxation's first steps, and DFT finished it. No distortion of lower symmetry was looked for, except any that an order of spins or orbitals brings, so the crystal may be unstable against one.", "The hull is built from a list of measured and predicted phases of these elements, in the same method. Most of those were relaxed by a learned potential and then loosely by DFT, which in a few left the potential's cell as it was.", "The energies of the metals with a U, and of O₂, F₂ and Cl₂, each have a shift that is fitted to measured formation enthalpies.", "In our tests on fluorides of Cr and Co, the method favoured the metal's higher valence by about 0.2 eV per metal atom, which bears on the energy above the hull.", "A label such as F1 counts that element's sites, in the structure's order.", "The formation energy is relative to bcc Rb, Fe's fitted energy, diamond Ge and F₂'s fitted energy.", "Our list of phases has no other structure of this formula, so none was compared.", "Its gap is called direct or indirect in the zone of the magnetic cell, which is twice as large as the crystal's primitive cell and folds its bands.", "In our tests on five chlorides and bromides, the gap in r²SCAN with a U was up to 1.5 eV too narrow. We have tested no fluoride, whose gap may be several eV too narrow.", "r²SCAN+U can choose the wrong magnetic order, or give one to a crystal that really has none.", "With a U, an order of the d orbitals can distort a crystal far more than it really does."], "caution": "Some of these results are doubtful; see the notes after them.", "structure": {"cell": {"a": 6.015, "b": 6.119, "c": 8.643}, "sites": [["Rb", "4i", 0, 0, 0.248], ["Fe", "2b", 0, 0.5, 0.5], ["Ge", "2d", 0.5, 0, 0.5], ["F", "4j", 0.5, 0, 0.2445], ["F", "8n", 0.2624, 0.2426, 0]], "relaxed_in": "r²SCAN+U (U = 2.5 eV on Fe)", "before_relaxation": {"source": "a calculated one from the Alexandria database", "space_group": "Fm-3m", "cell": {"a": 8.72}, "sites": [["Rb", "8c", 0.25, 0.25, 0.25], ["Fe", "4a", 0, 0, 0], ["Ge", "4b", 0.5, 0.5, 0.5], ["F", "24e", 0.2418, 0, 0]]}}, "values": {"formation_energy_eV_per_atom": -2.605, "energy_above_hull_meV_per_atom": 146, "band_gap_eV": 3.31, "gap_is_direct": false, "least_direct_gap_eV": 3.33, "density_g_per_cm3": 4.32, "volume_Å3_per_atom": 15.91, "magnetic_order": "antiferromagnetic", "kind_of_order_is_decided_in_this_method": true, "net_moment_μB_per_formula_unit": 0.0, "dimensions_of_bonding": 3, "is_polar": false, "nearest_neighbours_Å": {"Fe–F": 2.06, "Ge–F": 2.21, "Rb–F": 3.01}, "neighbours": {"Rb": "12 F at 3.01 to 3.06 Å [RbF₁₂ cuboctahedron]", "Fe": "6 F (4 at 2.06 and 2 at 2.11 Å) [FeF₆ octahedron]", "Ge": "6 F (2 at 2.21 and 4 at 2.23 Å) [GeF₆ octahedron]", "F1": "1 Fe at 2.11 Å, 1 Ge at 2.21 Å (Fe–F–Ge 180°) and 4 Rb (2 at 3.01 and 2 at 3.06 Å)", "F2": "1 Fe at 2.06 Å, 1 Ge at 2.23 Å (Fe–F–Ge 179°) and 4 Rb (2 at 3.04 and 2 at 3.05 Å)"}, "shortest_distances_of_other_pairs_Å": {"Rb–Fe": 3.69, "Rb–Ge": 3.71}, "lowest_mixture_of_other_formulas": [{"formula": "RbFeF3", "space_group": "I4/mcm", "share_of_atoms": 0.5, "formation_energy_eV_per_atom": -2.786, "structure_is_by_analogy": true}, {"formula": "Rb2GeF6", "space_group": "P-3m1", "share_of_atoms": 0.45, "formation_energy_eV_per_atom": -3.017, "structure_is_from": "the Materials Project"}, {"formula": "Ge", "share_of_atoms": 0.05}], "energy_above_that_mixture_meV_per_atom": 146}, "notes_on_the_results": {"notes": ["The crystal's relaxation began in space group Fm-3m with 10 atoms in the primitive cell, and didn't keep that symmetry.", "Through its 6 F, Fe shares corners with 6 Ge. Through its 6 F, Ge shares corners with 6 Fe. That count leaves out Rb.", "Occupations of the d shells' natural orbitals, out of 1 for each spin, with U = 2.5 eV on Fe: Fe, majority 1.00 × 3, 0.99 × 2 and minority 0.99, 0.09, 0.08, 0.03 × 2.", "The electrons with a U may settle in several states, and this is the lowest that a search found in this cell. The orbitals with a U have less symmetry than the starting structure, and the atoms were free to follow."]}, "run_times": {"relaxation_and_ground_state": ["The learned potential PET-OMat, first guess at the structure, which DFT may not use (10 atoms): 15 s on 4 vCPUs (Intel Xeon).", "r²SCAN+U single point, 2 runs (10 atoms, 4×4×4 k-mesh, spin-polarised): 10 to 11 s each on 4 vCPUs (Intel Xeon).", "r²SCAN+U search for the lowest filling of the orbitals, 3 runs (spin-polarised, light settings): from 16 s (20 atoms, 15 k-points) to 38 s (10 atoms, 16 k-points) on 4 vCPUs (Intel Xeon), summing to 71 s.", "r²SCAN+U single point, 15 runs: from 4 s (10 atoms, 48 k-points, light settings) to 16 s (10 atoms, 4×4×4 k-mesh, spin-polarised) on 4 vCPUs, summing to 1.9 min.", "r²SCAN+U relaxation, 3 runs (10 atoms, 4×4×4 k-mesh, spin-polarised): from 9 s (5 steps) to 16 s (6 steps) on 4 vCPUs, summing to 35 s.", "r²SCAN+U relaxation, 2 runs (spin-polarised, 2 steps): 9 s (10 atoms, 6×6×6 k-mesh) and 12 s (20 atoms, 108 k-points) on 16 vCPUs (Intel Xeon).", "r²SCAN+U single point with band energies, 3 runs (20 atoms, 108 k-points, spin-polarised): from 12 s (bands at 17 k-points) to 32 s (bands at 82 k-points) on 16 vCPUs (Intel Xeon), summing to 62 s.", "Together these used 39 vCPU-minutes."]}}